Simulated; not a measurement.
{"material": "Cr₃Ir on 4H-SiC(0001)", "family": "contacts to silicon carbide", "design": {"semiconductor": "4H-SiC", "face": "(0001)", "contact": "Cr3Ir"}, "method": "Our DFT code. The contact is strained by up to 7% to fit the semiconductor's face, in up to eight orientations. For each, the learned potential PET-MAD searches where the two crystals end and how their outer atoms lie. Cells are ranked by its interface energy plus its energy for straining 1 nm of the contact. The lowest four, of those within 0.4 J/m² of the lowest, are relaxed in r²SCAN with PAW at 480 eV. Each alternates semiconductor and contact, with no vacuum and two interfaces, which are searched separately. Unless the face is polar, its barrier is the mean of the two. The electrostatic potential in the semiconductor's middle places the bulk's HSE06 band edges against r²SCAN's Fermi level, and the result is the mean over the cells. A cell's k-mesh is shifted to leave out the zone's centre and its other high-symmetry points, so that r²SCAN's narrow gap holds the Fermi level back less. VASP supplied the edges' small steps from the k-mesh to the true extrema, and the valence edge's rise by spin–orbit coupling.", "check_against_measurements": {"summary": "This method failed its comparison with measurements on such contacts. Against 8 published barriers of cleanly laid or reacted contacts on bare 6H-SiC, it was 0.39 eV off (root mean square), and 0.18 eV too high on average. Seven more, on oxygen-covered 3C-SiC, were 0.71 eV too low. Over all 15, the difference between two contacts was 0.51 eV off, which is worse than the 0.41 eV of predicting none, and had the right sign in only 12 of 23 pairs that differ by 0.2 eV or more. Most compounds, and interface energies, are unchecked. The calculated gaps are 0.11 to 0.14 eV under the measured ones in Hara's thesis (Kyoto University). So these values are this method's, and aren't known to be a real contact's.", "properties": {}}, "no_result": "1 of its 1 cells gave no result, as their electrons didn't reach self-consistency, their distances or energies were impossible, or their runs were lost.", "run_times": ["structure search with the learned potential PET-MAD (100 atoms): 651 s on 16 vCPUs (AMD EPYC)."]}